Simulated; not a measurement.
{"formula": "MgHgSi2P4", "space_group": "I-4", "property": "point defect", "of": {"defect": "Al on Mg's site"}, "method": {"name": "HSE06 supercell at one k-point, with the atoms held where r²SCAN left them after a search in PBEsol, and corrected for its size", "program": "VASP 6.6.1, with our DFT code for the band gap and the permittivities, and pydefect 0.10.1 for the correction"}, "notes": ["Charges from +1 to −1 were calculated, in a supercell of 48 atoms whose images lie 10.4 Å apart. There, at one mean-value k-point, away from Γ, VASP relaxed ten defect structures with PBEsol, and then, with r²SCAN, the best at each charge that the defect held. A relaxation stops, often at its first step in the second functional, once it is predicted to gain under 4 meV more in the first or 8 meV in the second, and that gain is counted. One that runs out of steps may have up to 50 meV left. The size correction (after Kumagai and Oba) uses a static permittivity of 12.2 to 13.0 by axis.", "VASP then ran HSE06 on three of the defect's structures and on the perfect cell, with the atoms held. Those are the states that were stable in r²SCAN or might become so, and the hybrid hasn't tested any other charge. The valence-band top is the perfect cell's highest level, moved by r²SCAN's step from its k-point to the true top, and the gap of 2.2 eV is HSE06's by our DFT code. These values leave out spin–orbit coupling, which hardly changes the ground state's gap.", "Only the nearest neighbours are listed, so longer bonds may be left out.", "A shallow level's depth isn't the hybrid's own, since the model takes its mass and permittivity from the study in r²SCAN.", "The remaining notes are on the crystal's structure and ground state.", "The gap in r²SCAN is typically 20 to 30% too narrow, by our tests."], "caution": "Some of these results are doubtful; see the notes after them.", "values": {"host_band_gap_eV": 2.2, "stable_charges": [1, 0], "transition_levels": [{"charges": "+1/0", "above_valence_band_eV": 2.17, "below_conduction_band_eV": 0.03, "kind": "shallow donor"}]}, "structure": {"cell": {"a": 5.675, "c": 10.427}, "sites": [["Mg", "2a", 0, 0, 0], ["Hg", "2c", 0, 0.5, 0.25], ["Si", "2b", 0, 0, 0.5], ["Si", "2d", 0, 0.5, 0.75], ["P", "8g", 0.2064, 0.7467, 0.6231]], "relaxed_in": "r²SCAN", "starting_structure": "a calculated one from the Open Quantum Materials Database"}, "ground_state": {"method": "r²SCAN", "program": "our DFT code", "energy_above_hull_meV_per_atom": 0, "magnetic_order": "none"}, "notes_on_the_results": {"notes": ["As the Fermi level rises through the gap, the defect's charge goes from +1 to 0. (+1/0) is shallow: no deeper state of its electron was found, and a hydrogen-like model with a calculated band mass of 0.32 free-electron masses binds it by roughly 0.027 eV. No negative state was found to be stable in the gap (though the crossing (+1/−1) lies only 0.15 eV inside the conduction band).", "Counting from the valence-band top, the study from r²SCAN's energies, in the same gap, has (+1/0) shallow, about 0.027 eV from the conduction-band bottom by a hydrogen-like model.", "At a charge of +1, it has 4 P at 2.42 Å, where Mg had 4 P at 2.53 Å.", "At a charge of −1 the extra electrons spread widely from each of the search's usual starting structures that settled in PBEsol, whose conduction band lies too low. So four distorted starting structures were relaxed again at a k-point where that band lies 0.26 eV higher. The lowest structure that kept those electrons localised wasn't the best at that charge back at the usual k-point. A DX centre isn't ruled out."], "on_the_method": {"known_error": "Twenty donors' levels were 0.13 eV from measured ones on average, but the eight deeper than 0.1 eV were 0.3 off and the worst 1.2."}}, "run_times": {"this_property": ["Our DFT code, r²SCAN single point (8 atoms, 4×4×4 k-mesh): 7 s on 4 vCPUs (AMD EPYC).", "Our DFT code, HSE06 single point with band energies (8 atoms, 4×4×4 k-mesh, bands at 6 k-points): 59 s on 16 vCPUs (AMD EPYC).", "Our DFT code, r²SCAN single point with band energies (8 atoms, 5×5×5 k-mesh, bands at 4 k-points): 7 s on 4 vCPUs (AMD EPYC).", "Our DFT code, r²SCAN DFPT Γ-point phonons, permittivity and Born charges with their ground state (8 atoms, 5×5×5 k-mesh, further k-points of its own for the field's response): 32 s on 16 vCPUs (AMD EPYC).", "pydefect, finite-size charge corrections, 13 runs: 2 s each on 4 vCPUs, summing to 26 s.", "Its runs, timed or not, include those on the perfect crystal, and the semilocal search for the defect's structures."]}}